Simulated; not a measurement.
{"formula": "LiNiAsO4", "space_group": "Pnma", "property": "magnetic ground state among collinear orders", "method": {"name": "r²SCAN+U (U = 2.4 eV on Ni)", "program": "dft", "known_error": "On oxides and halides with a U in our tests, it told rightly whether a magnet has a net moment or is an antiferromagnet in 158 of 184, missed measured ordered moments by 0.3 μB on average, and gave an order to 10 of 11 that really have none. Its competing phases and elements may have used one too. Put on one zero, their energies agreed within 0.13 meV per atom in nine of ten, but about one magnetic run in fifty ended in another state."}, "notes": ["The moments are spins alone, and a site's is that within a sphere whose radius is about 0.4 of its atom's shortest bond.", "A label such as O1 counts that element's sites, in the structure's order.", "In our tests on oxides of divalent Mn or Ni, the gap in r²SCAN with a U was mostly too narrow, by up to 1.8 eV."], "caution": "Some of these results are doubtful; see the notes after them.", "structure": {"cell": {"a": 10.294, "b": 5.909, "c": 4.861}, "sites": [["Li", "4a", 0, 0, 0], ["Ni", "4c", 0.2283, 0.25, 0.4926], ["As", "4c", 0.4065, 0.25, 0.9336], ["O", "4c", 0.0574, 0.25, 0.7058], ["O", "4c", 0.4043, 0.25, 0.2781], ["O", "8d", 0.1691, 0.5284, 0.273]], "relaxed_in": "r²SCAN+U (U = 2.4 eV on Ni)", "starting_structure": "a calculated one from the Materials Project"}, "values": {"magnetic_order": "antiferromagnetic", "kind_of_order_is_decided_in_this_method": true, "net_moment_μB_per_formula_unit": 0.0, "site_moments_μB": {"Ni": [1.72, -1.72], "O1": [0.03, -0.03]}, "list_of_orders": [{"order": "the ground state's order (spins opposed in all of the Ni–Ni pairs at 3.85 Å, all at 5.55 Å and none at 5.66 Å)", "energy_meV_per_magnetic_atom": -13.9}, {"order": "spins opposed in all of the Ni–Ni pairs at 3.85 Å, none at 5.55 Å and all at 5.66 Å", "energy_meV_per_magnetic_atom": -10.0}, {"order": "spins opposed in half of the Ni–Ni pairs at 3.85 Å, half at 5.55 Å and none at 5.66 Å", "energy_meV_per_magnetic_atom": -9.3}, {"order": "spins opposed in half of the Ni–Ni pairs at 3.85 Å, half at 5.55 Å and half at 5.66 Å", "energy_meV_per_magnetic_atom": -8.9}, {"order": "parallel spins", "energy_meV_per_magnetic_atom": 0}]}, "ground_state": {"method": "r²SCAN+U", "program": "dft", "energy_above_hull_meV_per_atom": 5}, "notes_on_the_results": {"notes": ["By their coarse meshes of k-points, the list's energies can be several meV off.", "Spins are opposed in all of the Ni–Ni pairs at 3.85 Å and in none at 4.86 Å. The spins form alternating (010) layers, 3.0 Å apart.", "This is the lowest state found from 14 collinear starts. The list's distances and energies, per Ni, are from rougher runs with fewer k-points, on the structure relaxed from parallel spins. With the full k-points, and relaxed only where that promised a gain, this state lies 13.9 meV per Ni below parallel spins. Relaxing this order promised next to no gain, so its structure is the one to which the parallel start relaxed. The list leaves out further states, from −8.9 up."]}}